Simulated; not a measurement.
{"title": "Infrared bands before and after a step. Co-reactant's ligand exchange, on amorphous InGaZnO₄ with 6.9 OH per nm²: first GaMe₃ binds at O–H and loses Me as CH₄; and in this step H₂O replaces the grafted group's Me with OH, releasing CH₄", "sort": "co-reactant's ligand exchange", "process": "Steps of this sort occur in a co-reactant's half-cycle of atomic layer deposition. These molecules and this surface are one of many combinations that were calculated for comparison, and need not be a working process.", "equation": "O–GaMe₂* + H₂O → O–GaMe(OH)* + CH₄", "notation": "A star marks what is bound to the surface. The atoms before a grafted atom count the surface's hydrogens that its ligands have taken, and it may be bonded to more. Me is methyl.", "surface": "amorphous InGaZnO₄ with 6.9 OH per nm², carrying the product of O–H* + GaMe₃ → O–GaMe₂* + CH₄. Its Ga atom is bonded to two O of the face's own", "molecules": ["GaMe₃, trimethylgallium (TMGa)", "H₂O, water", "CH₄, methane"], "series": [{"series": "on several surfaces: first GaMe₃ binds at X–H and loses Me as CH₄; and in this step H₂O replaces the grafted group's Me with OH, releasing CH₄", "what_changes": "the surface", "here": "amorphous InGaZnO₄ with 6.9 OH per nm²"}, {"series": "on amorphous InGaZnO₄ with 6.9 OH per nm²: first MMe₃ binds at O–H and loses Me as CH₄; and in this step H₂O replaces the grafted group's Me with OH, releasing CH₄", "what_changes": "the central atom M", "here": "Ga"}, {"series": "on amorphous InGaZnO₄ with 6.9 OH per nm²: first GaL₃ binds at O–H and loses L as HL; and in this step H₂O replaces the grafted group's L with OH, releasing HL", "what_changes": "the ligand L", "here": "Me"}], "method": {"structures": "The slab was cut from a glass that the learned potential PET-MAD-S 1.6 quenched from the melt, and that r²SCAN+rVV10 relaxed to zero stress. Its lower part is held, and carries three split water molecules. That potential placed the water, and annealed the slab, and r²SCAN+rVV10 then chose among several forms. This is one patch of 1.2 nm² of one glass, whose sites differ from each other and from other patches'. A learned potential (or in a few steps a rule) proposed the step's product, and r²SCAN+rVV10 in our DFT code relaxed it and the surface before the step. Lower forms may exist. The periodic cell is 10.83 by 10.76 Å at 88°, with about 10 Å of vacuum along z. For this record each method relaxed all but the 49 held atoms again, in that same cell, by our quasi-Newton optimiser on VASP's forces, to 0.015 eV/Å unless a doubt says otherwise.", "dft": "Plane-wave PAW DFT in VASP 6.6.1, with a cutoff of 520 eV, the Γ point alone, Gaussian smearing of 0.01 eV, a dipole correction, and no spin unless a note says so. A value is r²SCAN+rVV10's unless it names another method.", "vibrations": "Each method's force constants are from central differences of its forces, at ±0.03 Å, or ±0.015 Å for an H on C, N, O, F or another H. Only the atoms whose positions are listed move: the added and the reacting groups, some other groups whose bond to H the step stretches, shortens or turns, and some of the atoms that hold them. The others are held in place, and atoms that a translation of the slab relates share their constants.", "bands": "A band gathers nearby modes with one assignment, and gives their summed intensity and their mean wavenumber, weighted by the intensities of r²SCAN+rVV10's modes. Another method's modes, and those with every moving H replaced by D, are matched by overlap, and left out where that is poor. Modes under 300 cm⁻¹ aren't given, nor the slab's own, nor most that are dark because like groups move out of phase. A band's coupling is the kinetic energy that the held neighbours would have as free masses, as a share of its own. It's stated from 4%, where the band is less sure, and the band is left out from 8%, or from 30% for a ligand's own motion. Some that are given still lie among the slab's own phonons, and would mix with them.", "assignments": "Our code makes the assignments, by each bond's share of the potential energy and the bends' kinetic energies. Shares are rough for bends, and for bonds in a ring or a bridge, so a name with a share under half is unsure too. “On” lists a group's bonded neighbours, and a dash says nothing of a bond's order. Symmetric and antisymmetric compare a bridge's bonds to like atoms, and otherwise the like bonds of the atom that is named first. A skeletal bend changes the directions of the named atom's bonds to heavy atoms. Its share is scaled down above 1100 cm⁻¹, where such motion is mostly recoil. A group is called hydrogen-bonded if its H points towards a C, N, O or F within 2.2 Å, and weakly so within 2.6 Å. Those limits are 2.3 and 2.9 Å for a heavier chalcogen or halogen, and 1.8 and 2.05 Å for a hydride. A force constant is the Cartesian one between the bond's two atoms, along the bond, and not a valence one.", "intensities": "An intensity is the usual double-harmonic one, per mole of cells, for only the named directions of the field. The normal one is from the slope of the whole cell's dipole, so it includes the slab's screening, and is that for a field in the vacuum. That slope is found from the forces in fields of ±0.1 V/Å in PBEsol, and otherwise from the displacements. The in-plane one sums both directions, from PBEsol's Born charges by perturbation theory, with no dipole correction. These are rough on so few k-points, and what their sum misses zero by is taken off the slab's own heavy atoms. ", "anharmonicity": "“With anharmonicity” is an estimate for stretches of H, which takes each bond as a Morse oscillator whose exponent is from DFT's forces at ±0.06 Å, with one exponent for all of a carbon's H. It's rough for hydrogen-bonded groups."}, "known_errors": ["Against 27 measured bands of groups on oxides and nitrides, mostly as powders or films, r²SCAN+rVV10's wavenumbers (with anharmonicity for stretches of H, and otherwise harmonic) are a median 1.5% off, or 27 cm⁻¹, with 11 too high. 25 are within 6%, and the worst is 9% off. Of 24 differences of 20 cm⁻¹ or more between like bands, 19 have the right sign, and their median error is 60%. 2 more measured bands couldn't be matched with a calculated one. 1 hadn't finished, and couldn't turn the verdict. That missed our marks, which were a median of 2.5%, nine in ten within 6%, four signs in five, and differences to 50%.", "Intensities weren't checked on surfaces. In 21 measured bands of 8 small gases, r²SCAN+rVV10's are a median 18% off, and lie between 0.7 and 1.6 times the measured ones, which are themselves unsure by 10 to 20%.", "The former's intensities of over 10 km/mol changed by a median of under 1% (at most 87%).", "The former's intensities of over 10 km/mol changed by a median 3% (at most 25%).", "Wavenumbers are unscaled, and are for this one structure at rest, with its periodic images moving in phase. Overtones, Fermi resonances, line widths, temperature, other conformers and sites, and coupling to groups that are held are all left out."], "doubts": ["Some of these results are doubtful; see the notes after them."], "before_the_step": {"moving_atoms": "Ga₄InZnC₂H₉O₅", "modes_given": "33 of 66", "bands": [{"assignment": "O–H stretch of OH on Ga", "at": "O96", "modes": 1, "harmonic_per_cm": {"r²SCAN+rVV10": 3814, "rev-vdW-DF2": 3677, "PBEsol": 3722}, "with_anharmonicity_per_cm": 3628, "harmonic_with_D_per_cm": 2776, "bond_Å": {"r²SCAN+rVV10": 0.961, "rev-vdW-DF2": 0.973, "PBEsol": 0.971}, "force_constant_eV_per_Å2": 50.3}, {"assignment": "O–H stretch of weakly hydrogen-bonded OH on Ga", "at": "O66", "modes": 1, "harmonic_per_cm": {"r²SCAN+rVV10": 3696, "rev-vdW-DF2": 3653, "PBEsol": 3481}, "with_anharmonicity_per_cm": 3502, "harmonic_with_D_per_cm": 2691, "normal_intensity_km_per_mol": {"r²SCAN+rVV10": 1.4, "rev-vdW-DF2": 3.6, "PBEsol": 0.0}, "bond_Å": {"r²SCAN+rVV10": 0.969, "rev-vdW-DF2": 0.974, "PBEsol": 0.985}, "force_constant_eV_per_Å2": 47.3, "hydrogen_bond": "2.31 Å from H to O"}, {"assignment": "O–H stretch of hydrogen-bonded OH on Ga and In", "at": "O102", "modes": 1, "harmonic_per_cm": {"r²SCAN+rVV10": 3386, "rev-vdW-DF2": 3260, "PBEsol": 3145}, "with_anharmonicity_per_cm": 3136, "harmonic_with_D_per_cm": 2470, "bond_Å": {"r²SCAN+rVV10": 0.983, "rev-vdW-DF2": 0.994, "PBEsol": 1.002}, "force_constant_eV_per_Å2": 40.4, "hydrogen_bond": "1.86 Å from H to O"}, {"assignment": "antisymmetric C–H stretch of CH₃ on Ga", "at": "C106 C110", "modes": 4, "harmonic_per_cm": {"r²SCAN+rVV10": 3102, "rev-vdW-DF2": 3021, "PBEsol": 3042}, "range_per_cm": [3092, 3107], "with_anharmonicity_per_cm": 2973, "harmonic_with_D_per_cm": 2294, "normal_intensity_km_per_mol": {"r²SCAN+rVV10": 20, "rev-vdW-DF2": 14, "PBEsol": 11}, "in_plane_intensity_km_per_mol": {"PBEsol": 25}, "bond_Å": {"r²SCAN+rVV10": 1.093, "rev-vdW-DF2": 1.101, "PBEsol": 1.103}, "force_constant_eV_per_Å2": 30.2}, {"assignment": "symmetric C–H stretch of CH₃ on Ga", "at": "C106 C110", "modes": 2, "harmonic_per_cm": {"r²SCAN+rVV10": 3009, "rev-vdW-DF2": 2936, "PBEsol": 2949}, "range_per_cm": [3007, 3015], "with_anharmonicity_per_cm": 2881, "harmonic_with_D_per_cm": 2159, "normal_intensity_km_per_mol": {"r²SCAN+rVV10": 3.9, "rev-vdW-DF2": 4.6, "PBEsol": 2.8}, "in_plane_intensity_km_per_mol": {"PBEsol": 30}, "bond_Å": {"r²SCAN+rVV10": 1.094, "rev-vdW-DF2": 1.101, "PBEsol": 1.103}, "force_constant_eV_per_Å2": 30.2}, {"assignment": "antisymmetric deformation of CH₃ on Ga", "at": "C106 C110", "modes": 4, "harmonic_per_cm": {"r²SCAN+rVV10": 1446, "rev-vdW-DF2": 1403, "PBEsol": 1380}, "range_per_cm": [1437, 1448], "harmonic_with_D_per_cm": 1045, "normal_intensity_km_per_mol": {"r²SCAN+rVV10": 3.4, "rev-vdW-DF2": 3.2, "PBEsol": 3.3}, "in_plane_intensity_km_per_mol": {"PBEsol": 12}}, {"assignment": "umbrella of CH₃ on Ga", "at": "C106 C110", "modes": 2, "harmonic_per_cm": {"r²SCAN+rVV10": 1213, "rev-vdW-DF2": 1184, "PBEsol": 1163}, "range_per_cm": [1208, 1222], "harmonic_with_D_per_cm": 945, "normal_intensity_km_per_mol": {"r²SCAN+rVV10": 3.1, "rev-vdW-DF2": 1.7, "PBEsol": 3.2}, "in_plane_intensity_km_per_mol": {"PBEsol": 15}}, {"assignment": "bend of OH on Ga and In", "at": "O102", "modes": 1, "harmonic_per_cm": {"r²SCAN+rVV10": 1031, "rev-vdW-DF2": 1011, "PBEsol": 1046}, "harmonic_with_D_per_cm": 761}, {"assignment": "bend of OH on Ga", "at": "O66", "modes": 1, "harmonic_per_cm": {"r²SCAN+rVV10": 971, "rev-vdW-DF2": 879, "PBEsol": 1012}, "harmonic_with_D_per_cm": 725}, {"assignment": "bend of OH on Ga", "at": "O96", "modes": 1, "harmonic_per_cm": {"r²SCAN+rVV10": 818, "rev-vdW-DF2": 833, "PBEsol": 810}, "harmonic_with_D_per_cm": 590}, {"assignment": "bend of OH on Ga and In", "at": "O102", "modes": 1, "harmonic_per_cm": {"r²SCAN+rVV10": 783, "rev-vdW-DF2": 774, "PBEsol": 807}, "harmonic_with_D_per_cm": 568, "normal_intensity_km_per_mol": {"r²SCAN+rVV10": 1.0, "rev-vdW-DF2": 0.8, "PBEsol": 0.8}}, {"assignment": "rock of CH₃ on Ga", "at": "C106 C110", "modes": 2, "harmonic_per_cm": {"r²SCAN+rVV10": 758, "rev-vdW-DF2": 739, "PBEsol": 732}, "range_per_cm": [751, 768], "by_field_per_cm": {"normal": 766, "in_plane": 753}, "harmonic_with_D_per_cm": 601}, {"assignment": "rock of CH₃ on Ga", "at": "C106 C110", "share_percent": 74, "mixed_with": "Ga–O stretch of OH on Ga (19%)", "modes": 2, "harmonic_per_cm": {"r²SCAN+rVV10": 694, "rev-vdW-DF2": 677, "PBEsol": 668}, "range_per_cm": [688, 696], "harmonic_with_D_per_cm": 529}, {"assignment": "Ga–O stretch of OH on Ga", "at": "O66", "share_percent": 60, "mixed_with": "rock of CH₃ on Ga (29%)", "modes": 1, "harmonic_per_cm": {"r²SCAN+rVV10": 693, "PBEsol": 675}, "bond_Å": {"r²SCAN+rVV10": 1.784, "rev-vdW-DF2": 1.802, "PBEsol": 1.782}, "force_constant_eV_per_Å2": 20.3}, {"assignment": "In–O stretch of O on two Ga and In", "at": "O82", "share_percent": 26, "mixed_with": "Ga–O stretch of O on two Ga and In (21%); skeletal bend at Ga on five O (19%)", "modes": 1, "harmonic_per_cm": {"r²SCAN+rVV10": 672, "rev-vdW-DF2": 639, "PBEsol": 641}, "harmonic_with_D_per_cm": 681, "bond_Å": {"r²SCAN+rVV10": 2.07, "rev-vdW-DF2": 2.081, "PBEsol": 2.075}, "force_constant_eV_per_Å2": 9.4}, {"assignment": "Ga–O stretch of OH on Ga", "at": "O96", "modes": 1, "harmonic_per_cm": {"r²SCAN+rVV10": 629, "rev-vdW-DF2": 593, "PBEsol": 606}, "harmonic_with_D_per_cm": 639, "bond_Å": {"r²SCAN+rVV10": 1.821, "rev-vdW-DF2": 1.837, "PBEsol": 1.826}, "force_constant_eV_per_Å2": 16.8}, {"assignment": "antisymmetric Ga–C stretch of CH₃ on Ga", "at": "C106 C110", "modes": 1, "harmonic_per_cm": {"r²SCAN+rVV10": 602, "rev-vdW-DF2": 579, "PBEsol": 589}, "harmonic_with_D_per_cm": 550, "normal_intensity_km_per_mol": {"r²SCAN+rVV10": 2.0, "rev-vdW-DF2": 1.3, "PBEsol": 1.1}, "bond_Å": {"r²SCAN+rVV10": 1.955, "rev-vdW-DF2": 1.965, "PBEsol": 1.951}, "force_constant_eV_per_Å2": 12.3}, {"assignment": "antisymmetric Ga–O stretch of O on three Ga and Zn", "at": "O69", "share_percent": 42, "mixed_with": "Zn–O stretch of O on three Ga and Zn (25%)", "coupling_percent": 5, "modes": 1, "harmonic_per_cm": {"r²SCAN+rVV10": 577, "rev-vdW-DF2": 548, "PBEsol": 551}, "harmonic_with_D_per_cm": 553, "normal_intensity_km_per_mol": {"r²SCAN+rVV10": 0.1, "rev-vdW-DF2": 7.1, "PBEsol": 4.2}, "bond_Å": {"r²SCAN+rVV10": 2.005, "rev-vdW-DF2": 2.026, "PBEsol": 2.019}, "force_constant_eV_per_Å2": 4.5}, {"assignment": "Ga–O stretch of O on two Ga and In", "at": "O82", "share_percent": 58, "modes": 1, "harmonic_per_cm": {"r²SCAN+rVV10": 563, "rev-vdW-DF2": 540, "PBEsol": 539}, "harmonic_with_D_per_cm": 564, "bond_Å": {"r²SCAN+rVV10": 1.885, "rev-vdW-DF2": 1.893, "PBEsol": 1.886}, "force_constant_eV_per_Å2": 10.9}, {"assignment": "Ga–O stretch of OH on Ga and In", "at": "O102", "coupling_percent": 4, "modes": 1, "harmonic_per_cm": {"r²SCAN+rVV10": 543, "rev-vdW-DF2": 522, "PBEsol": 521}, "harmonic_with_D_per_cm": 522, "normal_intensity_km_per_mol": {"r²SCAN+rVV10": 1.3, "rev-vdW-DF2": 1.8, "PBEsol": 1.9}, "bond_Å": {"r²SCAN+rVV10": 1.898, "rev-vdW-DF2": 1.904, "PBEsol": 1.899}, "force_constant_eV_per_Å2": 10.0}, {"assignment": "symmetric Ga–C stretch of CH₃ on Ga", "at": "C106 C110", "modes": 1, "harmonic_per_cm": {"r²SCAN+rVV10": 536, "rev-vdW-DF2": 515, "PBEsol": 527}, "harmonic_with_D_per_cm": 485, "bond_Å": {"r²SCAN+rVV10": 1.956, "rev-vdW-DF2": 1.966, "PBEsol": 1.951}, "force_constant_eV_per_Å2": 12.2}, {"assignment": "Ga–O stretch of O on three Ga and Zn", "at": "O69", "share_percent": 50, "mixed_with": "Zn–O stretch of O on three Ga and Zn (31%)", "coupling_percent": 6, "modes": 1, "harmonic_per_cm": {"r²SCAN+rVV10": 511, "rev-vdW-DF2": 486, "PBEsol": 489}, "harmonic_with_D_per_cm": 489, "normal_intensity_km_per_mol": {"r²SCAN+rVV10": 1.2, "rev-vdW-DF2": 0.2, "PBEsol": 0.3}, "bond_Å": {"r²SCAN+rVV10": 1.944, "rev-vdW-DF2": 1.956, "PBEsol": 1.953}, "force_constant_eV_per_Å2": 7.0}, {"assignment": "torsion of OH on Ga", "at": "O66", "modes": 1, "harmonic_per_cm": {"r²SCAN+rVV10": 485, "PBEsol": 568}, "harmonic_with_D_per_cm": 355}], "strongest_left_out_for_their_coupling": ["Ga–O stretch of O on three Ga and Zn"]}, "after_the_step": {"moving_atoms": "Ga₄InZnCH₇O₆", "modes_given": "26 of 60", "bands": [{"assignment": "O–H stretch of OH on two Ga", "at": "O114", "modes": 1, "harmonic_per_cm": {"r²SCAN+rVV10": 3814, "rev-vdW-DF2": 3680, "PBEsol": 3706}, "with_anharmonicity_per_cm": 3627, "harmonic_with_D_per_cm": 2777, "bond_Å": {"r²SCAN+rVV10": 0.961, "rev-vdW-DF2": 0.972, "PBEsol": 0.972}, "force_constant_eV_per_Å2": 49.9}, {"assignment": "O–H stretch of OH on Ga", "at": "O96", "modes": 1, "harmonic_per_cm": {"r²SCAN+rVV10": 3800, "rev-vdW-DF2": 3666, "PBEsol": 3704}, "with_anharmonicity_per_cm": 3614, "harmonic_with_D_per_cm": 2766, "normal_intensity_km_per_mol": {"r²SCAN+rVV10": 1.5, "rev-vdW-DF2": 1.2, "PBEsol": 0.9}, "bond_Å": {"r²SCAN+rVV10": 0.963, "rev-vdW-DF2": 0.974, "PBEsol": 0.973}, "force_constant_eV_per_Å2": 49.9}, {"assignment": "O–H stretch of OH on Ga", "at": "O66", "modes": 1, "harmonic_per_cm": {"r²SCAN+rVV10": 3720, "rev-vdW-DF2": 3590, "PBEsol": 3613}, "with_anharmonicity_per_cm": 3530, "harmonic_with_D_per_cm": 2707, "bond_Å": {"r²SCAN+rVV10": 0.967, "rev-vdW-DF2": 0.978, "PBEsol": 0.978}, "force_constant_eV_per_Å2": 47.6}, {"assignment": "O–H stretch of hydrogen-bonded OH on Ga and In", "at": "O102", "modes": 1, "harmonic_per_cm": {"r²SCAN+rVV10": 3474, "rev-vdW-DF2": 3306, "PBEsol": 3256}, "with_anharmonicity_per_cm": 3241, "harmonic_with_D_per_cm": 2533, "bond_Å": {"r²SCAN+rVV10": 0.979, "rev-vdW-DF2": 0.992, "PBEsol": 0.996}, "force_constant_eV_per_Å2": 42.1, "hydrogen_bond": "1.92 Å from H to O"}, {"assignment": "antisymmetric C–H stretch of CH₃ on Ga", "at": "C106", "modes": 2, "harmonic_per_cm": {"r²SCAN+rVV10": 3128, "rev-vdW-DF2": 3050, "PBEsol": 3068}, "range_per_cm": [3125, 3131], "with_anharmonicity_per_cm": 3001, "harmonic_with_D_per_cm": 2315, "normal_intensity_km_per_mol": {"r²SCAN+rVV10": 0.3, "rev-vdW-DF2": 0.2, "PBEsol": 0.2}, "in_plane_intensity_km_per_mol": {"PBEsol": 7.5}, "bond_Å": {"r²SCAN+rVV10": 1.091, "rev-vdW-DF2": 1.099, "PBEsol": 1.101}, "force_constant_eV_per_Å2": 30.8}, {"assignment": "symmetric C–H stretch of CH₃ on Ga", "at": "C106", "modes": 1, "harmonic_per_cm": {"r²SCAN+rVV10": 3035, "rev-vdW-DF2": 2961, "PBEsol": 2971}, "with_anharmonicity_per_cm": 2908, "harmonic_with_D_per_cm": 2176, "normal_intensity_km_per_mol": {"r²SCAN+rVV10": 8.0, "rev-vdW-DF2": 6.7, "PBEsol": 3.9}, "in_plane_intensity_km_per_mol": {"PBEsol": 0.1}, "bond_Å": {"r²SCAN+rVV10": 1.091, "rev-vdW-DF2": 1.099, "PBEsol": 1.101}, "force_constant_eV_per_Å2": 30.8}, {"assignment": "antisymmetric deformation of CH₃ on Ga", "at": "C106", "modes": 2, "harmonic_per_cm": {"r²SCAN+rVV10": 1451, "rev-vdW-DF2": 1406, "PBEsol": 1383}, "range_per_cm": [1448, 1453], "harmonic_with_D_per_cm": 1048, "normal_intensity_km_per_mol": {"r²SCAN+rVV10": 0.2, "rev-vdW-DF2": 0.2, "PBEsol": 0.2}, "in_plane_intensity_km_per_mol": {"PBEsol": 3.4}}, {"assignment": "umbrella of CH₃ on Ga", "at": "C106", "modes": 1, "harmonic_per_cm": {"r²SCAN+rVV10": 1225, "rev-vdW-DF2": 1189, "PBEsol": 1169}, "harmonic_with_D_per_cm": 955, "normal_intensity_km_per_mol": {"r²SCAN+rVV10": 3.8, "rev-vdW-DF2": 1.4, "PBEsol": 3.7}, "in_plane_intensity_km_per_mol": {"PBEsol": 0.1}}, {"assignment": "bend of OH on Ga and In", "at": "O102", "modes": 1, "harmonic_per_cm": {"r²SCAN+rVV10": 1017, "rev-vdW-DF2": 1010, "PBEsol": 1013}, "harmonic_with_D_per_cm": 761}, {"assignment": "bend of OH on Ga", "at": "O66", "modes": 1, "harmonic_per_cm": {"r²SCAN+rVV10": 934, "rev-vdW-DF2": 919, "PBEsol": 912}, "normal_intensity_km_per_mol": {"r²SCAN+rVV10": 0.2, "rev-vdW-DF2": 0.0, "PBEsol": 0.0}}, {"assignment": "bend of OH on two Ga", "at": "O114", "modes": 1, "harmonic_per_cm": {"r²SCAN+rVV10": 918, "rev-vdW-DF2": 899, "PBEsol": 892}}, {"assignment": "bend of OH on Ga", "at": "O96", "modes": 1, "harmonic_per_cm": {"r²SCAN+rVV10": 856, "rev-vdW-DF2": 841, "PBEsol": 842}}, {"assignment": "bend of OH on Ga and In", "at": "O102", "share_percent": 62, "modes": 1, "harmonic_per_cm": {"r²SCAN+rVV10": 776, "rev-vdW-DF2": 789, "PBEsol": 788}, "harmonic_with_D_per_cm": 569}, {"assignment": "rock of CH₃ on Ga", "at": "C106", "modes": 2, "harmonic_per_cm": {"r²SCAN+rVV10": 760, "rev-vdW-DF2": 737, "PBEsol": 729}, "harmonic_with_D_per_cm": 583}, {"assignment": "Ga–O stretch of O on two Ga and In", "at": "O82", "share_percent": 33, "mixed_with": "In–O stretch of O on two Ga and In (23%)", "modes": 1, "harmonic_per_cm": {"r²SCAN+rVV10": 658, "rev-vdW-DF2": 628, "PBEsol": 627}, "harmonic_with_D_per_cm": 658, "bond_Å": {"r²SCAN+rVV10": 1.882, "rev-vdW-DF2": 1.892, "PBEsol": 1.885}, "force_constant_eV_per_Å2": 10.3}, {"assignment": "Ga–O stretch of OH on Ga", "at": "O66 O96", "modes": 2, "harmonic_per_cm": {"r²SCAN+rVV10": 628, "rev-vdW-DF2": 596, "PBEsol": 602}, "range_per_cm": [621, 632], "harmonic_with_D_per_cm": 606, "bond_Å": {"r²SCAN+rVV10": 1.821, "rev-vdW-DF2": 1.834, "PBEsol": 1.823}, "force_constant_eV_per_Å2": 16.5}, {"assignment": "Ga–C stretch of CH₃ on Ga", "at": "C106", "modes": 1, "harmonic_per_cm": {"r²SCAN+rVV10": 602, "rev-vdW-DF2": 574, "PBEsol": 586}, "harmonic_with_D_per_cm": 559, "bond_Å": {"r²SCAN+rVV10": 1.935, "rev-vdW-DF2": 1.946, "PBEsol": 1.932}, "force_constant_eV_per_Å2": 13.2}, {"assignment": "Ga–O stretch of OH on Ga and In", "at": "O102", "share_percent": 42, "modes": 2, "harmonic_per_cm": {"r²SCAN+rVV10": 532, "rev-vdW-DF2": 509, "PBEsol": 515}, "range_per_cm": [524, 550], "harmonic_with_D_per_cm": 512, "bond_Å": {"r²SCAN+rVV10": 1.908, "rev-vdW-DF2": 1.92, "PBEsol": 1.903}, "force_constant_eV_per_Å2": 9.5}, {"assignment": "Ga–O stretch of OH on two Ga", "at": "O114", "share_percent": 80, "modes": 1, "harmonic_per_cm": {"r²SCAN+rVV10": 500, "rev-vdW-DF2": 478, "PBEsol": 484}, "harmonic_with_D_per_cm": 475, "normal_intensity_km_per_mol": {"r²SCAN+rVV10": 0.5, "rev-vdW-DF2": 0.9, "PBEsol": 0.8}, "bond_Å": {"r²SCAN+rVV10": 1.917, "rev-vdW-DF2": 1.929, "PBEsol": 1.918}, "force_constant_eV_per_Å2": 9.1}, {"assignment": "Ga–O stretch of OH on two Ga", "at": "O114", "share_percent": 79, "mixed_with": "In–O stretch of OH on Ga and In (17%)", "coupling_percent": 6, "modes": 1, "harmonic_per_cm": {"r²SCAN+rVV10": 426, "rev-vdW-DF2": 398, "PBEsol": 418}, "harmonic_with_D_per_cm": 403, "normal_intensity_km_per_mol": {"r²SCAN+rVV10": 0.0, "rev-vdW-DF2": 0.0, "PBEsol": 0.1}, "bond_Å": {"r²SCAN+rVV10": 1.991, "rev-vdW-DF2": 2.017, "PBEsol": 1.992}, "force_constant_eV_per_Å2": 5.6}], "strongest_left_out_for_their_coupling": ["skeletal bend at Ga on five O", "In–O stretch of OH on Ga and In", "torsion of OH on Ga", "symmetric Ga–O stretch of O on two Ga and Zn", "Ga–O stretch of O on two Ga and In"], "positions_Å": "In63 1.37 2.63 14.91; O66 -4.65 5.59 15.11; O69 -0.13 6.74 15.73; Zn73 -0.73 8.43 15.18; Ga81 -2.92 6.15 15.18; O82 0.52 4.26 15.91; Ga83 -3.94 9.20 14.43; Ga84 0.16 5.38 14.34; O96 -5.24 9.52 15.67; H97 -5.36 10.47 15.82; H101 -5.07 5.99 14.33; O102 1.18 6.67 13.37; H103 1.69 7.32 13.90; Ga105 -0.27 5.50 17.08; C106 0.19 5.56 18.96; H107 -0.11 4.63 19.46; H108 -0.31 6.40 19.45; H109 1.27 5.68 19.07; O114 -2.25 5.53 16.87; H116 -2.88 5.13 17.47"}, "difference_spectrum": {"about": "r²SCAN+rVV10's harmonic spectrum of the moving groups alone, after the step less before, for a field along the normal, with Gaussian lines 20 cm⁻¹ wide at half height. A band that only shifts makes a loss beside a gain, though one of the two can be too low or too weak to be listed. Gases aren't included. Nor are any groups that were held, whose intensities can change by as much or more, as an adsorbate screens or turns them.", "peaks": [{"per_cm": 3813, "mostly": "O–H stretch of OH on two Ga"}, {"per_cm": 3720, "mostly": "O–H stretch of OH on Ga"}, {"per_cm": 3695, "loss": 1.2, "mostly": "O–H stretch of weakly hydrogen-bonded OH on Ga"}, {"per_cm": 3474, "mostly": "O–H stretch of hydrogen-bonded OH on Ga and In"}, {"per_cm": 3386, "mostly": "O–H stretch of hydrogen-bonded OH on Ga and In"}, {"per_cm": 3099, "loss": 15, "mostly": "antisymmetric C–H stretch of CH₃ on Ga"}, {"per_cm": 3035, "gain": 7.8, "mostly": "symmetric C–H stretch of CH₃ on Ga"}, {"per_cm": 3013, "loss": 3.3, "mostly": "symmetric C–H stretch of CH₃ on Ga"}, {"per_cm": 1447, "loss": 3.2, "mostly": "antisymmetric deformation of CH₃ on Ga"}, {"per_cm": 1230, "gain": 1.3, "mostly": "umbrella of CH₃ on Ga"}], "held_groups": "By PBEsol's forces in fields of ±0.1 V/Å, and with each bond as a local mode, the held bonds' stretches' summed normal intensity goes from 39 to 38 km/mol for 4 O–H."}, "notes_on_the_results": {"doubts": ["PBEsol's force constants before the step are noisy, as two that should be equal differ by 0.7 eV/Å²."]}, "run_times": ["r²SCAN+rVV10 relaxation in VASP, after a rough warm-up in PBEsol, 2 runs (111 to 113 atoms): 2,979 to 3,740 s each on 32 vCPUs (AMD EPYC, Intel Xeon).", "r²SCAN+rVV10 force constants and dipole derivatives by finite differences in VASP, after a rough warm-up in PBEsol, 20 runs (111 to 113 atoms): 1,914 to 10,998 s each on 32 vCPUs (AMD EPYC, Intel Xeon).", "rev-vdW-DF2 relaxation in VASP, after a rough warm-up in PBEsol, 2 runs (111 to 113 atoms): 3,205 to 4,328 s each on 16 vCPUs (AMD EPYC, Intel Xeon).", "rev-vdW-DF2 force constants and dipole derivatives by finite differences in VASP, after a rough warm-up in PBEsol, 17 runs (111 to 113 atoms): 1,751 to 13,592 s each on 16 vCPUs (AMD EPYC, Intel Xeon).", "PBEsol relaxation in VASP, after a rough warm-up in PBEsol, 2 runs (111 to 113 atoms): 1,167 to 4,108 s each on 16 vCPUs (AMD EPYC).", "PBEsol force constants and dipole derivatives by finite differences in VASP, after a rough warm-up in PBEsol, 17 runs (111 to 113 atoms): 915 to 11,942 s each on 16 vCPUs (AMD EPYC, Intel Xeon).", "PBEsol Born charges by perturbation theory in VASP, after a rough warm-up in PBEsol, 2 runs (111 to 113 atoms): 8,800 to 13,990 s each on 16 vCPUs (AMD EPYC, Intel Xeon).", "PBEsol forces in two fields along the normal in VASP, after a rough warm-up in PBEsol, 2 runs (111 to 113 atoms): 761 to 939 s each on 16 vCPUs (AMD EPYC)."]}